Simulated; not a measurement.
{"formula": "Ti2Rh2Zn3", "space_group": "C2/m", "property": "orbital make-up of the electronic states", "method": {"name": "r²SCAN, with Löwdin's projections of the states", "program": "our DFT code", "known_error": "In our tests on 61 crystals, our DFT code and VASP agreed within 0.05 eV on a centre and 1 point on a share nine times in ten, but another choice of orbitals often changes a share by 10 to 60% of itself, and typically moves a centre by 0.1 eV, or by 0.3 for an early metal's d and 0.7 for a metal's p."}, "notes": ["Our DFT code projects the states on free atoms' orbitals, made orthogonal by Löwdin's method, and our own script averages over energy, so counts and shares are approximate.", "A shell's centre is the mean energy of the middle 80% of its filled states, over all its element's atoms, and its marks are the means around their 10% and 90% points. Its count includes its share of the bonds, so a formally empty shell has one too.", "In our tests against measurement (in arXiv:1505.05245 and arXiv:2007.11150), r²SCAN put the d states of Zn and Cd 1.6 to 3.2 eV too high.", "Energies are from the Fermi level, and states are counted down to −12 eV, or −17 for Ti 3d and Zn 3d. A shell may have gaps between its marks, so its centre is a mean and needn't be a level. Weight in a distant band can pull a mark far out, and the centre too.", "Densities of states are of both spins, and are converged to about 5%, except beside narrow peaks and in dips. Those at the Fermi level are averaged over about 0.1 eV, so beside a steep edge they take in its tail.", "The rest of the states lies in shells that aren't named, such as most elements' outer s, or in no orbital, as between the atoms. Most metals' empty p shells aren't projected on, so their neighbours' counts and shares take in part of that weight."], "structure": {"cell": {"a": 7.591, "b": 4.431, "c": 7.158, "beta": 121.01}, "sites": [["Ti", "4i", 0.2543, 0, 0.8325], ["Rh", "4i", 0.4469, 0, 0.2442], ["Zn", "2a", 0, 0, 0], ["Zn", "4i", 0.1901, 0, 0.4006]], "relaxed_in": "r²SCAN", "starting_structure": "a calculated one from the Alexandria database"}, "values": {"filled_shells": {"Ti 3d": {"electrons_per_atom": 3.0, "centre_eV": -2.06, "lower_mark_eV": -4.9, "upper_mark_eV": -0.4}, "Rh 4d": {"electrons_per_atom": 8.5, "centre_eV": -2.96, "lower_mark_eV": -4.5, "upper_mark_eV": -1.8}, "Zn 3d": {"electrons_per_atom": 10.0, "centre_eV": -7.54, "lower_mark_eV": -8.0, "upper_mark_eV": -7.0}}, "states_at_the_fermi_level_per_eV_per_atom": 0.41, "mean_states_per_eV_per_atom_in_ranges_from_the_fermi_level": {"−1.5 to 0 eV": 0.52, "−0.3 to 0 eV": 0.41, "0 to 0.3 eV": 0.49, "0 to 1.5 eV": 0.66}, "shares_at_the_fermi_level_percent": {"Ti 3d": 56, "Rh 4d": 10, "Zn 3d": 1, "the rest": 33}, "states_at_the_fermi_level_per_eV_per_atom_of_its_element": {"Ti 3d": 0.8, "Rh 4d": 0.15, "Zn 3d": 0.009}}, "ground_state": {"method": "r²SCAN", "program": "our DFT code", "energy_above_hull_meV_per_atom": 70, "magnetic_order": "none"}, "notes_on_the_results": {"notes": ["Within 1.5 eV of the Fermi level the density of states, per eV and atom and averaged over about 0.1 eV, is highest (1.68) at +1.35 eV. Within 1.5 eV of the Fermi level it is lowest (0.25) at +0.60 eV."]}, "run_times": {"this_property": ["Our DFT code, r²SCAN single point with density of states (7 atoms, 10×10×10 k-mesh, 18×18×18 k-mesh for the density of states): 43 s on 16 vCPUs (AMD EPYC)."]}}